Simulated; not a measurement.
{"formula": "MgCdZn2Te4", "space_group": "I-42m", "property": "point defect", "of": {"defect": "Li on Cd's site"}, "method": {"name": "r²SCAN+rVV10 supercell at one k-point, searched from several starting structures in PBEsol, corrected for its size, and set against HSE06's band edges", "program": "VASP 6.6.1, with our DFT code for the band edges and the permittivity, and pydefect 0.10.1 for the correction", "known_error": "Twenty-four acceptors' levels were 0.26 eV from measured ones on average, and mostly too deep, and localised holes were up to 0.8 eV too deep; formation energies were 0.5 eV off for Schottky and Frenkel pairs, nearly all in halides, and a like calculation of neutral oxygen vacancies was 0.8 eV off."}, "notes": ["Charges from +1 to −1 were calculated, in a supercell of 48 atoms whose images lie 11.7 Å apart. There, at one mean-value k-point, away from Γ, VASP relaxed nine defect structures with PBEsol, and then, with r²SCAN+rVV10, the best at each charge that the defect held. A relaxation stops, often at its first step in the second functional, once it is predicted to gain under 4 meV more in the first or 8 meV in the second, and that gain is counted. One that runs out of steps may have up to 50 meV left. The size correction (after Kumagai and Oba) uses a static permittivity of 9.5 to 9.6 by axis.", "Only the nearest neighbours are listed, so longer bonds may be left out.", "The remaining notes are on the crystal's structure and ground state.", "The gap in r²SCAN+rVV10 is typically 20 to 30% too narrow, by our tests.", "With spin–orbit coupling a gap in r²SCAN+rVV10 is usually too narrow, so it needn't be nearer the real one than the gap without."], "caution": "Some of these results are doubtful; see the notes after them.", "structure": {"cell": {"a": 6.249, "c": 12.684}, "sites": [["Mg", "2a", 0, 0, 0], ["Cd", "2b", 0, 0, 0.5], ["Zn", "4d", 0, 0.5, 0.25], ["Te", "8i", 0.2469, 0.2469, 0.134]], "relaxed_in": "r²SCAN+rVV10", "starting_structure": "a calculated one from the Alexandria database"}, "values": {"host_band_gap_eV": 2.24, "stable_charges": [0, -1], "further_charges_may_be_stable": true, "transition_levels": [{"charges": "0/-1", "above_valence_band_eV": 0.14, "below_conduction_band_eV": 2.1}], "formation_energy_with_fermi_level_at_valence_band_top_eV": {"0": 1.03, "-1": 1.17}, "formation_energy_with_fermi_level_in_mid_gap_eV": 0.05, "growth_for_these_energies": {"favours_the_defect": "most", "chemical_potentials_from_elements_at_0_K_eV": {"Li": -1.72, "Cd": -0.94}, "in_equilibrium_with": ["the phases into which the crystal would decompose, in its place", "solid CdTe from the Materials Project", "solid MgTe from the Materials Project", "solid Li₂Te from the Materials Project", "solid MgTe₂ from the Materials Project"]}, "unpaired_electrons": {"0": 1, "-1": 0}}, "ground_state": {"method": "r²SCAN+rVV10", "program": "our DFT code", "energy_above_hull_meV_per_atom": 17, "magnetic_order": "none"}, "notes_on_the_results": {"notes": ["Aligned by the mean electrostatic potential, HSE06's valence-band top lies 0.25 eV below r²SCAN+rVV10's, and its conduction-band bottom 0.18 eV above r²SCAN+rVV10's, whose gap is 1.81 eV with the supercell's settings. These values leave out spin–orbit coupling, which narrows the ground state's gap by 0.27 eV. Unless it is said below, a deep level stays put while those edges move, so its depth changes by that edge's shift.", "At the level (0/−1) the hole is localised on a single Te (one with 1 Li, 1 Mg and 2 Zn neighbours), though it is at the point of spreading. Its energy is taken from the orbital that it empties, in the distorted cell with that orbital filled, since r²SCAN would spread it out, and moves with the valence-band top from r²SCAN to HSE06. In our tests holes that spread this far over their neighbours came out 0.2 to 0.3 eV too deep in a cell of the usual size. So this acceptor may really be shallow. It isn't known whether the defect can turn positive, since no starting structure put a second hole into the first one's distortion.", "At a charge of −1, it has 4 Te at 2.72 Å, where Cd had 4 Te at 2.81 Å. At a charge of 0 the defect has the localised hole. 49% of its orbital is on one Te, with 17% in all on two more Te, up to 4.3 Å away. The first Te's 2 bonds to Zn, of 2.62 Å, lengthen by 0.05 Å, its bond to Li, of 2.72 Å, lengthens by 0.34 Å, and its bond to Mg, of 2.74 Å, lengthens by 0.17 Å. The Te moves 0.27 Å relative to those neighbours.", "These energies put the crystal 17 meV per atom above its competing phases of other formulas, which is within the functional's error, so it is taken as level with them, which narrows the chemical potentials' range or fixes them.", "These further numbers aren't settled. The distortion that traps the hole costs 0.43 eV, so that its light would peak at 1.67 eV.", "With the Fermi level less than 1.07 eV below the conduction-band bottom its energy is below zero, so it would form until it had pushed the Fermi level back."]}, "run_times": {"this_property": ["Our DFT code, r²SCAN single point, 2 runs (8 atoms): 4 s (36 k-points) and 11 s (147 k-points) on 4 vCPUs.", "Our DFT code, r²SCAN single point with band energies, 2 runs (8 atoms, 36 k-points): 6 s (bands at 17 k-points) and 15 s (bands at 39 k-points) on 4 vCPUs (AMD EPYC).", "Our DFT code, HSE06 single point with band energies (8 atoms, 75 k-points, bands at 3 k-points): 95 s on 16 vCPUs (AMD EPYC).", "Our DFT code, r²SCAN single point with band energies (8 atoms, 75 k-points, bands at 4 k-points): 10 s on 4 vCPUs (AMD EPYC).", "Our DFT code, r²SCAN DFPT Γ-point phonons, permittivity and Born charges with their ground state (8 atoms, 75 k-points, 6×6×6 k-mesh for the density and further k-points of its own for the field's response): 44 s on 16 vCPUs (AMD EPYC).", "pydefect, finite-size charge corrections, 14 runs: 2 to 3 s each on 4 vCPUs (AMD EPYC), summing to 34 s.", "Its runs, timed or not, include those on the perfect crystal, and any on an element, but not those behind its hull of competing phases."]}}